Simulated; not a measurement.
{"series": "Responses to fields and strains: Wurtzites with 8 B on cation sites, in a cell of 48 formula units, as a film at +1% strain", "what_changes": "the host", "about": "These values are gathered from the members' own records, and the series may have further members that aren't given here. A pair of members is compared in the methods that have both. The methods disagree on it if two put it in opposite orders, each by more than any stated margin, and it's otherwise too close to tell if one is within that margin. Signs are counted likewise. A percentage is null where the mean size is within the margin. Agreement between methods doesn't show that they're right.", "quantities": [{"quantity": "the wurtzite phase's static permittivity along c", "methods_and_checks": [{"for": ["AlN", "Al0.67Sc0.33N"], "about": "DFT, for one domain at 0 K, from structures that the learned potential PET-MAD proposed. Each functional has its own relaxations. Against measurements, the static permittivity of stress-free cells in r²SCAN+rVV10 had errors of −35 to +15% (9 values) in AlN and its alloys."}, {"for": ["GaN"], "about": "DFT, for one domain at 0 K, from structures that the learned potential PET-MAD proposed. Each functional has its own relaxations. Against measurements, the static permittivity of stress-free cells in r²SCAN+rVV10 had errors of +0 to +1% (2 values) in GaN."}], "members": [{"member": "AlN", "r²SCAN+rVV10": 10.09, "r²SCAN": 10.13, "PBEsol": 10.63, "LDA": 10.31}, {"member": "GaN", "note": "Its own record lists a doubt. The wurtzite phase's ions don't respond linearly to fields of ±1 MV/cm in r²SCAN+rVV10, so its linear values may hold only for much smaller ones. The wurtzite phase's ions don't respond linearly to strains of ±0.5% in r²SCAN+rVV10, so its linear values may hold only for much smaller ones.", "r²SCAN+rVV10": 13.85, "r²SCAN": 12.14, "PBEsol": 12.25, "LDA": 11.43}, {"member": "Al0.67Sc0.33N", "r²SCAN+rVV10": 17.23, "r²SCAN": 17.12, "PBEsol": 19.28, "LDA": 19.05}], "agreement": {"margin": 0.05, "all methods": {"on_each_member's_sign": {"agree": 3, "disagree": 0}, "on_each_pair's_order": {"agree": 3, "disagree": 0}}, "r²SCAN against r²SCAN+rVV10": {"on_each_member's_sign": {"agree": 3, "disagree": 0}, "on_each_pair's_order": {"agree": 3, "disagree": 0}, "mean_difference": -0.593, "mean_absolute_difference_as_percent_of_the_mean_size": 4.5, "mean_absolute_difference_in_changes_between_members_as_percent_of_their_mean_size": 24.5}, "PBEsol against r²SCAN+rVV10": {"on_each_member's_sign": {"agree": 3, "disagree": 0}, "on_each_pair's_order": {"agree": 3, "disagree": 0}, "mean_difference": 0.33, "mean_absolute_difference_as_percent_of_the_mean_size": 10.2, "mean_absolute_difference_in_changes_between_members_as_percent_of_their_mean_size": 51.1}, "LDA against r²SCAN+rVV10": {"on_each_member's_sign": {"agree": 3, "disagree": 0}, "on_each_pair's_order": {"agree": 3, "disagree": 0}, "mean_difference": -0.127, "mean_absolute_difference_as_percent_of_the_mean_size": 10.8, "mean_absolute_difference_in_changes_between_members_as_percent_of_their_mean_size": 59.4}}}, {"quantity": "the wurtzite phase's e33, in C/m²", "methods_and_checks": [{"for": ["AlN", "Al0.67Sc0.33N"], "about": "DFT, for one domain at 0 K, from structures that the learned potential PET-MAD proposed. Each functional has its own relaxations. Against measurements, the constants e of stress-free cells in r²SCAN+rVV10 had errors of −13 to +24% (14 values) in AlN and its alloys."}, {"for": ["GaN"], "about": "DFT, for one domain at 0 K, from structures that the learned potential PET-MAD proposed. Each functional has its own relaxations. This quantity wasn't checked against measurements in GaN."}], "members": [{"member": "AlN", "r²SCAN+rVV10": 1.51, "r²SCAN": 1.46, "PBEsol": 1.67, "LDA": 1.74}, {"member": "GaN", "note": "Its own record lists a doubt. The wurtzite phase's ions don't respond linearly to fields of ±1 MV/cm in r²SCAN+rVV10, so its linear values may hold only for much smaller ones. The wurtzite phase's ions don't respond linearly to strains of ±0.5% in r²SCAN+rVV10, so its linear values may hold only for much smaller ones.", "r²SCAN+rVV10": -1.12, "r²SCAN": 0.01, "PBEsol": 0.23, "LDA": 0.5}, {"member": "Al0.67Sc0.33N", "r²SCAN+rVV10": 2.66, "r²SCAN": 2.53, "PBEsol": 2.92, "LDA": 3.11}], "agreement": {"margin": 0.015, "all methods": {"on_each_member's_sign": {"agree": 2, "disagree": 1}, "on_each_pair's_order": {"agree": 3, "disagree": 0}}, "r²SCAN against r²SCAN+rVV10": {"on_each_member's_sign": {"agree": 2, "disagree": 0, "too_close_to_tell": 1}, "on_each_pair's_order": {"agree": 3, "disagree": 0}, "mean_difference": 0.317, "mean_absolute_difference_as_percent_of_the_mean_size": 24.8, "mean_absolute_difference_in_changes_between_members_as_percent_of_their_mean_size": 33.3}, "PBEsol against r²SCAN+rVV10": {"on_each_member's_sign": {"agree": 2, "disagree": 1}, "on_each_pair's_order": {"agree": 3, "disagree": 0}, "mean_difference": 0.59, "mean_absolute_difference_as_percent_of_the_mean_size": 33.5, "mean_absolute_difference_in_changes_between_members_as_percent_of_their_mean_size": 31.5}, "LDA against r²SCAN+rVV10": {"on_each_member's_sign": {"agree": 2, "disagree": 1}, "on_each_pair's_order": {"agree": 3, "disagree": 0}, "mean_difference": 0.767, "mean_absolute_difference_as_percent_of_the_mean_size": 43.5, "mean_absolute_difference_in_changes_between_members_as_percent_of_their_mean_size": 36.8}}}, {"quantity": "the wurtzite phase's d33 with its plane clamped, in pm/V", "methods_and_checks": [{"for": ["AlN", "Al0.67Sc0.33N"], "about": "DFT, for one domain at 0 K, from structures that the learned potential PET-MAD proposed. Each functional has its own relaxations. Against measurements, the constants d of stress-free cells in r²SCAN+rVV10 had errors of −22 to +28% (9 values) in AlN and its alloys."}, {"for": ["GaN"], "about": "DFT, for one domain at 0 K, from structures that the learned potential PET-MAD proposed. Each functional has its own relaxations. This quantity wasn't checked against measurements in GaN."}], "members": [{"member": "AlN", "r²SCAN+rVV10": 3.96, "r²SCAN": 3.82, "PBEsol": 4.69, "LDA": 4.68}, {"member": "GaN", "note": "Its own record lists a doubt. The wurtzite phase's ions don't respond linearly to fields of ±1 MV/cm in r²SCAN+rVV10, so its linear values may hold only for much smaller ones. The wurtzite phase's ions don't respond linearly to strains of ±0.5% in r²SCAN+rVV10, so its linear values may hold only for much smaller ones.", "r²SCAN+rVV10": -3.79, "r²SCAN": 0.02, "PBEsol": 0.61, "LDA": 1.21}, {"member": "Al0.67Sc0.33N", "r²SCAN+rVV10": 14.4, "r²SCAN": 13.5, "PBEsol": 18.06, "LDA": 18.56}], "agreement": {"margin": 0.05, "all methods": {"on_each_member's_sign": {"agree": 2, "disagree": 1}, "on_each_pair's_order": {"agree": 3, "disagree": 0}}, "r²SCAN against r²SCAN+rVV10": {"on_each_member's_sign": {"agree": 2, "disagree": 0, "too_close_to_tell": 1}, "on_each_pair's_order": {"agree": 3, "disagree": 0}, "mean_difference": 0.923, "mean_absolute_difference_as_percent_of_the_mean_size": 21.9, "mean_absolute_difference_in_changes_between_members_as_percent_of_their_mean_size": 25.9}, "PBEsol against r²SCAN+rVV10": {"on_each_member's_sign": {"agree": 2, "disagree": 1}, "on_each_pair's_order": {"agree": 3, "disagree": 0}, "mean_difference": 2.93, "mean_absolute_difference_as_percent_of_the_mean_size": 39.7, "mean_absolute_difference_in_changes_between_members_as_percent_of_their_mean_size": 20.2}, "LDA against r²SCAN+rVV10": {"on_each_member's_sign": {"agree": 2, "disagree": 1}, "on_each_pair's_order": {"agree": 3, "disagree": 0}, "mean_difference": 3.29, "mean_absolute_difference_as_percent_of_the_mean_size": 44.6, "mean_absolute_difference_in_changes_between_members_as_percent_of_their_mean_size": 23.5}}}, {"quantity": "the wurtzite phase's thickness coupling kt², in %", "methods_and_checks": [{"for": ["AlN", "Al0.67Sc0.33N"], "about": "DFT, for one domain at 0 K, from structures that the learned potential PET-MAD proposed. Each functional has its own relaxations. Against measurements, the coupling of stress-free cells in r²SCAN+rVV10 had errors of −4 to +94% (7 values) in AlN and its alloys."}, {"for": ["GaN"], "about": "DFT, for one domain at 0 K, from structures that the learned potential PET-MAD proposed. Each functional has its own relaxations. This quantity wasn't checked against measurements in GaN."}], "members": [{"member": "AlN", "r²SCAN+rVV10": 6.3, "r²SCAN": 5.8, "PBEsol": 7.7, "LDA": 8.2}, {"member": "GaN", "note": "Its own record lists a doubt. The wurtzite phase's ions don't respond linearly to fields of ±1 MV/cm in r²SCAN+rVV10, so its linear values may hold only for much smaller ones. The wurtzite phase's ions don't respond linearly to strains of ±0.5% in r²SCAN+rVV10, so its linear values may hold only for much smaller ones.", "r²SCAN+rVV10": 3.3, "r²SCAN": 0.0, "PBEsol": 0.1, "LDA": 0.6}, {"member": "Al0.67Sc0.33N", "r²SCAN+rVV10": 20.1, "r²SCAN": 18.4, "PBEsol": 23.6, "LDA": 25.5}], "agreement": {"margin": 0.15, "all methods": {"on_each_member's_sign": {"agree": 2, "disagree": 0, "too_close_to_tell": 1}, "on_each_pair's_order": {"agree": 3, "disagree": 0}}, "r²SCAN against r²SCAN+rVV10": {"on_each_member's_sign": {"agree": 2, "disagree": 0, "too_close_to_tell": 1}, "on_each_pair's_order": {"agree": 3, "disagree": 0}, "mean_difference": -1.83, "mean_absolute_difference_as_percent_of_the_mean_size": 18.5, "mean_absolute_difference_in_changes_between_members_as_percent_of_their_mean_size": 16.7}, "PBEsol against r²SCAN+rVV10": {"on_each_member's_sign": {"agree": 2, "disagree": 0, "too_close_to_tell": 1}, "on_each_pair's_order": {"agree": 3, "disagree": 0}, "mean_difference": 0.567, "mean_absolute_difference_as_percent_of_the_mean_size": 27.3, "mean_absolute_difference_in_changes_between_members_as_percent_of_their_mean_size": 39.9}, "LDA against r²SCAN+rVV10": {"on_each_member's_sign": {"agree": 3, "disagree": 0}, "on_each_pair's_order": {"agree": 3, "disagree": 0}, "mean_difference": 1.53, "mean_absolute_difference_as_percent_of_the_mean_size": 33.7, "mean_absolute_difference_in_changes_between_members_as_percent_of_their_mean_size": 48.2}}}, {"quantity": "the wurtzite phase's C33, in GPa", "methods_and_checks": [{"for": ["AlN", "Al0.67Sc0.33N"], "about": "DFT, for one domain at 0 K, from structures that the learned potential PET-MAD proposed. Each functional has its own relaxations. Against measurements, the stiffness of stress-free cells in r²SCAN+rVV10 had errors of −16 to +14% (19 values) in AlN and its alloys."}, {"for": ["GaN"], "about": "DFT, for one domain at 0 K, from structures that the learned potential PET-MAD proposed. Each functional has its own relaxations. Against measurements, the stiffness of stress-free cells in r²SCAN+rVV10 had errors of −2 to +5% (5 values) in GaN."}], "members": [{"member": "AlN", "r²SCAN+rVV10": 382.0, "r²SCAN": 381.0, "PBEsol": 356.0, "LDA": 372.0}, {"member": "GaN", "note": "Its own record lists a doubt. The wurtzite phase's ions don't respond linearly to fields of ±1 MV/cm in r²SCAN+rVV10, so its linear values may hold only for much smaller ones. The wurtzite phase's ions don't respond linearly to strains of ±0.5% in r²SCAN+rVV10, so its linear values may hold only for much smaller ones.", "r²SCAN+rVV10": 296.0, "r²SCAN": 371.0, "PBEsol": 371.0, "LDA": 411.0}, {"member": "Al0.67Sc0.33N", "r²SCAN+rVV10": 185.0, "r²SCAN": 187.0, "PBEsol": 162.0, "LDA": 167.0}], "agreement": {"margin": 1.5, "all methods": {"on_each_member's_sign": {"agree": 3, "disagree": 0}, "on_each_pair's_order": {"agree": 2, "disagree": 1}}, "r²SCAN against r²SCAN+rVV10": {"on_each_member's_sign": {"agree": 3, "disagree": 0}, "on_each_pair's_order": {"agree": 3, "disagree": 0}, "mean_difference": 25.3, "mean_absolute_difference_as_percent_of_the_mean_size": 9.0, "mean_absolute_difference_in_changes_between_members_as_percent_of_their_mean_size": 38.6}, "PBEsol against r²SCAN+rVV10": {"on_each_member's_sign": {"agree": 3, "disagree": 0}, "on_each_pair's_order": {"agree": 2, "disagree": 1}, "mean_difference": 8.67, "mean_absolute_difference_as_percent_of_the_mean_size": 14.4, "mean_absolute_difference_in_changes_between_members_as_percent_of_their_mean_size": 51.3}, "LDA against r²SCAN+rVV10": {"on_each_member's_sign": {"agree": 3, "disagree": 0}, "on_each_pair's_order": {"agree": 2, "disagree": 1}, "mean_difference": 29.0, "mean_absolute_difference_as_percent_of_the_mean_size": 16.6, "mean_absolute_difference_in_changes_between_members_as_percent_of_their_mean_size": 67.5}}}]}